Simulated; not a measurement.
{"material": "amorphous Y₀.₈La₀.₂O₁.₅ on GaN", "family": "amorphous insulators on GaN and silicon carbide", "design": {"channel": "GaN", "host": "Y", "guest": "La", "share": 0.2, "nitrogen": 0}, "what": "one periodic stack of amorphous Y₀.₈La₀.₂O₁.₅ and GaN(0001), with two interfaces", "formula": "Ga120La8Y32H18N120O69", "method": "Quenched from the melt with the learned potential PET-MAD, and partly relaxed in r²SCAN with the channel's inner planes held. The barriers use this stack's line-up, HSE06 edges for the channel, and dielectric-dependent PBE0 edges for the vibrating glass. The channel is two mirrored halves, whose backs are capped with hydrogen and face each other across a gap.", "check_against_measurements": {"summary": "Barriers for holes were compared with 18 photoemission values from three groups, mostly of simple oxides on GaN. A change of insulator within one group's values was 0.63 eV off, against 1.03 eV for predicting no change, but among the metal oxides alone it was hardly better than predicting no change. Barriers for electrons failed the same check (1.6 eV off, no better than no change), and oxynitrides, the interface's own dipole and the other properties are unchecked.", "properties": {"barrier for holes": {"bar": "missed, with an error in a change of 0.63 eV, where 0.5 was allowed and predicting no change gives 1.03", "least_change_taken_as_resolved": "0.65 eV"}}, "failed": {"barrier for electrons": "an error in a change of 1.63 eV, against a bar of 0.50 and 1.60 for predicting no change"}}, "known_limit": "Against 12 measured cases on GaN and SiC, ten of this method's conduction edges were within about 0.8 eV, as often high as low. MgO's was about 3 eV too low, and that of an oxide of Al and Ti 1.5 eV too high. So a change in the barrier for electrons between insulators was no better than predicting none.", "caveats": ["By our own rule, a cell is partly crystallised if its cations' strongest Bragg peak is over half a perfect crystal's. Glassy ones have 0.15 to 0.4 of it, and some lie between.", "The hybrid's gaps of these glasses can miss those of real films by about 2 eV either way. Silica's is 9.9 eV against a measured 8.9 (Afanas'ev and Stesmans, 2000), and MgO's barriers on GaN are 2.3 eV for holes and 0.1 for electrons, against a measured 1.2 and 2.8 (Supardan and colleagues, 2019)."], "quench_ps": 13.8, "partly_crystallised": false, "strongest_bragg_peak_of_the_cations": 0.372, "barriers_ev": {"electrons": 1.58, "holes": 0.687}, "r2scan_gap_at_one_k_point_ev": 2.416, "largest_force_left_ev_angstrom": 0.088, "structure_from_learned_potential": {"lattice_angstrom": [[9.567, 5.524, 0.0], [-9.567, 5.524, 0.0], [0.0, 0.0, 48.043]], "sites_fractional": [["Ga", 0.9969, 0.5033, 0.5852], ["Ga", 0.174, 0.835, 0.5812], ["Ga", 0.9993, 0.994, 0.5853], ["Ga", 0.1649, 0.3283, 0.5856], ["Ga", 0.3304, 0.6644, 0.5868], ["Ga", 0.3343, 0.163, 0.5752], ["Ga", 0.4964, 0.4942, 0.5866], ["Ga", 0.6624, 0.8261, 0.585], ["Ga", 0.5066, 0.9995, 0.5835], ["Ga", 0.6679, 0.3288, 0.5823], ["Ga", 0.8314, 0.6634, 0.5822], ["Ga", 0.8338, 0.1643, 0.5878], ["N", 0.1679, 0.6642, 0.5705], ["N", 0.3416, 0.0012, 0.5684], ["N", 0.1652, 0.1625, 0.5709], ["N", 0.3319, 0.4968, 0.5726], ["N", 0.4967, 0.8269, 0.5711], ["N", 0.5, 0.3329, 0.5703], ["N", 0.6609, 0.6593, 0.5709], ["N", 0.8327, 0.9969, 0.5724], ["N", 0.6724, 0.1649, 0.5701], ["N", 0.8314, 0.4972, 0.5695], ["N", 0.0018, 0.8313, 0.5702], ["N", 0.9991, 0.332, 0.5727], ["Ga", 0.1671, 0.6651, 0.5301], ["Ga", 0.3348, 0.9984, 0.5281], ["Ga", 0.1639, 0.1663, 0.5293], ["Ga", 0.3335, 0.5002, 0.5312], ["Ga", 0.4992, 0.8315, 0.5305], ["Ga", 0.5024, 0.3363, 0.529], ["Ga", 0.6655, 0.6659, 0.5303], ["Ga", 0.8326, 0.0, 0.5311], ["Ga", 0.6682, 0.1661, 0.53], ["Ga", 0.8342, 0.5, 0.5295], ["Ga", 0.9999, 0.8334, 0.5297], ["Ga", 0.9988, 0.3328, 0.5313], ["N", 0.0, 0.5, 0.5166], ["N", 0.1667, 0.8333, 0.5166], ["N", 0.0, 0.0, 0.5166], ["N", 0.1667, 0.3333, 0.5166], ["N", 0.3333, 0.6667, 0.5166], ["N", 0.3333, 0.1667, 0.5166], ["N", 0.5, 0.5, 0.5166], ["N", 0.6667, 0.8333, 0.5166], ["N", 0.5, 0.0, 0.5166], ["N", 0.6667, 0.3333, 0.5166], ["N", 0.8333, 0.6667, 0.5166], ["N", 0.8333, 0.1667, 0.5166], ["Ga", 0.0, 0.5, 0.4759], ["Ga", 0.1667, 0.8333, 0.4759], ["Ga", 0.0, 0.0, 0.4759], ["Ga", 0.1667, 0.3333, 0.4759], ["Ga", 0.3333, 0.6667, 0.4759], ["Ga", 0.3333, 0.1667, 0.4759], ["Ga", 0.5, 0.5, 0.4759], ["Ga", 0.6667, 0.8333, 0.4759], ["Ga", 0.5, 0.0, 0.4759], ["Ga", 0.6667, 0.3333, 0.4759], ["Ga", 0.8333, 0.6667, 0.4759], ["Ga", 0.8333, 0.1667, 0.4759], ["N", 0.1667, 0.6667, 0.4626], ["N", 0.3333, 1.0, 0.4626], ["N", 0.1667, 0.1667, 0.4626], ["N", 0.3333, 0.5, 0.4626], ["N", 0.5, 0.8333, 0.4626], ["N", 0.5, 0.3333, 0.4626], ["N", 0.6667, 0.6667, 0.4626], ["N", 0.8333, 1.0, 0.4626], ["N", 0.6667, 0.1667, 0.4626], ["N", 0.8333, 0.5, 0.4626], ["N", 0.0, 0.8333, 0.4626], ["N", 1.0, 0.3333, 0.4626], ["Ga", 0.1667, 0.6667, 0.4218], ["Ga", 0.3333, 1.0, 0.4218], ["Ga", 0.1667, 0.1667, 0.4218], ["Ga", 0.3333, 0.5, 0.4218], ["Ga", 0.5, 0.8333, 0.4218], ["Ga", 0.5, 0.3333, 0.4218], ["Ga", 0.6667, 0.6667, 0.4218], ["Ga", 0.8333, 1.0, 0.4218], ["Ga", 0.6667, 0.1667, 0.4218], ["Ga", 0.8333, 0.5, 0.4218], ["Ga", 0.0, 0.8333, 0.4218], ["Ga", 1.0, 0.3333, 0.4218], ["N", 0.0, 0.5, 0.4085], ["N", 0.1667, 0.8333, 0.4085], ["N", 0.0, 0.0, 0.4085], ["N", 0.1667, 0.3333, 0.4085], ["N", 0.3333, 0.6667, 0.4085], ["N", 0.3333, 0.1667, 0.4085], ["N", 0.5, 0.5, 0.4085], ["N", 0.6667, 0.8333, 0.4085], ["N", 0.5, 0.0, 0.4085], ["N", 0.6667, 0.3333, 0.4085], ["N", 0.8333, 0.6667, 0.4085], ["N", 0.8333, 0.1667, 0.4085], ["Ga", 0.0, 0.5, 0.3678], ["Ga", 0.1667, 0.8333, 0.3678], ["Ga", 0.0, 0.0, 0.3678], ["Ga", 0.1667, 0.3333, 0.3678], ["Ga", 0.3333, 0.6667, 0.3678], ["Ga", 0.3333, 0.1667, 0.3678], ["Ga", 0.5, 0.5, 0.3678], ["Ga", 0.6667, 0.8333, 0.3678], ["Ga", 0.5, 0.0, 0.3678], ["Ga", 0.6667, 0.3333, 0.3678], ["Ga", 0.8333, 0.6667, 0.3678], ["Ga", 0.8333, 0.1667, 0.3678], ["N", 0.1667, 0.6667, 0.3544], ["N", 0.3333, 1.0, 0.3544], ["N", 0.1667, 0.1667, 0.3544], ["N", 0.3333, 0.5, 0.3544], ["N", 0.5, 0.8333, 0.3544], ["N", 0.5, 0.3333, 0.3544], ["N", 0.6667, 0.6667, 0.3544], ["N", 0.8333, 1.0, 0.3544], ["N", 0.6667, 0.1667, 0.3544], ["N", 0.8333, 0.5, 0.3544], ["N", 0.0, 0.8333, 0.3544], ["N", 1.0, 0.3333, 0.3544], ["H", 0.3333, 1.0, 0.3332], ["H", 0.1667, 0.1667, 0.3332], ["H", 0.3333, 0.5, 0.3332], ["H", 0.5, 0.8333, 0.3332], ["H", 0.6667, 0.6667, 0.3332], ["H", 0.6667, 0.1667, 0.3332], ["H", 0.8333, 0.5, 0.3332], ["H", 0.0, 0.8333, 0.3332], ["H", 1.0, 0.3333, 0.3332], ["Ga", 0.0067, 0.5105, 0.998], ["Ga", 0.1667, 0.8432, 0.0013], ["Ga", 0.9954, 0.9938, 0.9995], ["Ga", 0.1672, 0.3244, 0.997], ["Ga", 0.333, 0.6712, 0.9951], ["Ga", 0.3409, 0.1682, 0.9996], ["Ga", 0.5004, 0.5, 0.0065], ["Ga", 0.6639, 0.8318, 0.9995], ["Ga", 0.497, 0.9945, 0.999], ["Ga", 0.6724, 0.3324, 0.9998], ["Ga", 0.8291, 0.661, 0.9998], ["Ga", 0.8333, 0.1672, 0.0066], ["N", 0.1715, 0.6735, 0.0124], ["N", 0.3392, 0.0045, 0.0145], ["N", 0.1672, 0.1615, 0.0125], ["N", 0.3298, 0.499, 0.0107], ["N", 0.497, 0.8288, 0.0128], ["N", 0.5065, 0.3359, 0.0139], ["N", 0.666, 0.6672, 0.0143], ["N", 0.8316, 0.9989, 0.0137], ["N", 0.664, 0.1619, 0.014], ["N", 0.8373, 0.4991, 0.0134], ["N", 0.992, 0.8285, 0.0141], ["N", 0.0041, 0.3369, 0.0112], ["Ga", 0.1681, 0.6681, 0.0532], ["Ga", 0.3344, 0.0006, 0.0543], ["Ga", 0.1669, 0.1657, 0.0533], ["Ga", 0.3312, 0.5008, 0.0535], ["Ga", 0.4988, 0.8324, 0.0533], ["Ga", 0.5007, 0.332, 0.0548], ["Ga", 0.6684, 0.6682, 0.0549], ["Ga", 0.8332, 0.9983, 0.0547], ["Ga", 0.6643, 0.1654, 0.0547], ["Ga", 0.8344, 0.5002, 0.0538], ["Ga", 0.9991, 0.8326, 0.0542], ["Ga", 0.0024, 0.336, 0.0538], ["N", 0.0, 0.5, 0.0674], ["N", 0.1667, 0.8333, 0.0674], ["N", 0.0, 0.0, 0.0674], ["N", 0.1667, 0.3333, 0.0674], ["N", 0.3333, 0.6667, 0.0674], ["N", 0.3333, 0.1667, 0.0674], ["N", 0.5, 0.5, 0.0674], ["N", 0.6667, 0.8333, 0.0674], ["N", 0.5, 0.0, 0.0674], ["N", 0.6667, 0.3333, 0.0674], ["N", 0.8333, 0.6667, 0.0674], ["N", 0.8333, 0.1667, 0.0674], ["Ga", 0.0, 0.5, 0.1081], ["Ga", 0.1667, 0.8333, 0.1081], ["Ga", 0.0, 0.0, 0.1081], ["Ga", 0.1667, 0.3333, 0.1081], ["Ga", 0.3333, 0.6667, 0.1081], ["Ga", 0.3333, 0.1667, 0.1081], ["Ga", 0.5, 0.5, 0.1081], ["Ga", 0.6667, 0.8333, 0.1081], ["Ga", 0.5, 0.0, 0.1081], ["Ga", 0.6667, 0.3333, 0.1081], ["Ga", 0.8333, 0.6667, 0.1081], ["Ga", 0.8333, 0.1667, 0.1081], ["N", 0.1667, 0.6667, 0.1214], ["N", 0.3333, 1.0, 0.1214], ["N", 0.1667, 0.1667, 0.1214], ["N", 0.3333, 0.5, 0.1214], ["N", 0.5, 0.8333, 0.1214], ["N", 0.5, 0.3333, 0.1214], ["N", 0.6667, 0.6667, 0.1214], ["N", 0.8333, 1.0, 0.1214], ["N", 0.6667, 0.1667, 0.1214], ["N", 0.8333, 0.5, 0.1214], ["N", 0.0, 0.8333, 0.1214], ["N", 1.0, 0.3333, 0.1214], ["Ga", 0.1667, 0.6667, 0.1622], ["Ga", 0.3333, 1.0, 0.1622], ["Ga", 0.1667, 0.1667, 0.1622], ["Ga", 0.3333, 0.5, 0.1622], ["Ga", 0.5, 0.8333, 0.1622], ["Ga", 0.5, 0.3333, 0.1622], ["Ga", 0.6667, 0.6667, 0.1622], ["Ga", 0.8333, 1.0, 0.1622], ["Ga", 0.6667, 0.1667, 0.1622], ["Ga", 0.8333, 0.5, 0.1622], ["Ga", 0.0, 0.8333, 0.1622], ["Ga", 1.0, 0.3333, 0.1622], ["N", 0.0, 0.5, 0.1755], ["N", 0.1667, 0.8333, 0.1755], ["N", 0.0, 0.0, 0.1755], ["N", 0.1667, 0.3333, 0.1755], ["N", 0.3333, 0.6667, 0.1755], ["N", 0.3333, 0.1667, 0.1755], ["N", 0.5, 0.5, 0.1755], ["N", 0.6667, 0.8333, 0.1755], ["N", 0.5, 0.0, 0.1755], ["N", 0.6667, 0.3333, 0.1755], ["N", 0.8333, 0.6667, 0.1755], ["N", 0.8333, 0.1667, 0.1755], ["Ga", 0.0, 0.5, 0.2162], ["Ga", 0.1667, 0.8333, 0.2162], ["Ga", 0.0, 0.0, 0.2162], ["Ga", 0.1667, 0.3333, 0.2162], ["Ga", 0.3333, 0.6667, 0.2162], ["Ga", 0.3333, 0.1667, 0.2162], ["Ga", 0.5, 0.5, 0.2162], ["Ga", 0.6667, 0.8333, 0.2162], ["Ga", 0.5, 0.0, 0.2162], ["Ga", 0.6667, 0.3333, 0.2162], ["Ga", 0.8333, 0.6667, 0.2162], ["Ga", 0.8333, 0.1667, 0.2162], ["N", 0.1667, 0.6667, 0.2296], ["N", 0.3333, 1.0, 0.2296], ["N", 0.1667, 0.1667, 0.2296], ["N", 0.3333, 0.5, 0.2296], ["N", 0.5, 0.8333, 0.2296], ["N", 0.5, 0.3333, 0.2296], ["N", 0.6667, 0.6667, 0.2296], ["N", 0.8333, 1.0, 0.2296], ["N", 0.6667, 0.1667, 0.2296], ["N", 0.8333, 0.5, 0.2296], ["N", 0.0, 0.8333, 0.2296], ["N", 1.0, 0.3333, 0.2296], ["H", 0.3333, 1.0, 0.2508], ["H", 0.1667, 0.1667, 0.2508], ["H", 0.3333, 0.5, 0.2508], ["H", 0.5, 0.8333, 0.2508], ["H", 0.6667, 0.6667, 0.2508], ["H", 0.6667, 0.1667, 0.2508], ["H", 0.8333, 0.5, 0.2508], ["H", 0.0, 0.8333, 0.2508], ["H", 1.0, 0.3333, 0.2508], ["O", 0.2966, 0.4564, 0.6741], ["O", 0.6962, 0.0414, 0.854], ["La", 0.9022, 0.6389, 0.8352], ["Y", 0.3585, 0.8749, 0.6496], ["O", 0.4837, 0.7413, 0.8443], ["Y", 0.5937, 0.4078, 0.8715], ["O", 0.9207, 0.3698, 0.9121], ["Y", 0.0285, 0.3586, 0.7904], ["O", 0.4586, 0.0136, 0.8171], ["O", 0.6615, 0.6099, 0.8479], ["O", 0.0139, 0.461, 0.743], ["Y", 0.001, 0.6496, 0.7622], ["O", 0.7869, 0.4232, 0.857], ["O", 0.8286, 0.1547, 0.627], ["O", 0.0044, 0.9826, 0.6236], ["O", 0.0374, 0.2033, 0.8205], ["O", 0.6545, 0.8033, 0.623], ["O", 0.6817, 0.1339, 0.7022], ["O", 0.0929, 0.107, 0.8992], ["Y", 0.6631, 0.0218, 0.8068], ["O", 0.2088, 0.3907, 0.7579], ["O", 0.792, 0.6316, 0.9625], ["O", 0.2817, 0.002, 0.9135], ["O", 0.9286, 0.7708, 0.7921], ["O", 0.9699, 0.9871, 0.9616], ["La", 0.8208, 0.9592, 0.6507], ["O", 0.1639, 0.2985, 0.9591], ["Y", 0.8138, 0.7204, 0.7082], ["Y", 0.7589, 0.2448, 0.8824], ["Y", 0.4618, 0.538, 0.8262], ["O", 0.5321, 0.8761, 0.7695], ["O", 0.9223, 0.8629, 0.8519], ["O", 0.161, 0.7893, 0.6731], ["La", 0.3589, 0.9697, 0.771], ["O", 0.0122, 0.3983, 0.6854], ["O", 0.781, 0.9118, 0.8076], ["O", 0.212, 0.8746, 0.6178], ["Y", 0.0256, 0.7986, 0.641], ["Y", 0.8409, 0.362, 0.7114], ["O", 0.3747, 0.2032, 0.9623], ["O", 0.1629, 0.311, 0.624], ["Y", 0.5003, 0.179, 0.7062], ["Y", 0.4772, 0.9644, 0.8684], ["O", 0.7864, 0.2147, 0.7847], ["Y", 0.1701, 0.9366, 0.7033], ["La", 0.1394, 0.4451, 0.9295], ["O", 0.3194, 0.6562, 0.6263], ["O", 0.9856, 0.7452, 0.9149], ["Y", 0.5128, 0.1595, 0.9356], ["Y", 0.7123, 0.8337, 0.8595], ["Y", 0.1976, 0.7918, 0.9341], ["Y", 0.1727, 0.1011, 0.9412], ["Y", 0.3922, 0.1699, 0.8281], ["Y", 0.5314, 0.8464, 0.9311], ["Y", 0.3472, 0.6485, 0.7728], ["Y", 0.706, 0.3589, 0.7794], ["Y", 0.5442, 0.8823, 0.7188], ["O", 0.5318, 0.3598, 0.8029], ["Y", 0.1543, 0.2445, 0.8621], ["O", 0.2152, 0.7423, 0.7769], ["La", 0.7228, 0.7582, 0.7729], ["O", 0.293, 0.184, 0.7024], ["O", 0.4912, 0.9828, 0.961], ["O", 0.6694, 0.6461, 0.673], ["O", 0.6537, 0.3194, 0.6199], ["O", 0.5207, 0.2277, 0.7514], ["O", 0.5269, 0.0039, 0.6208], ["O", 0.9228, 0.4979, 0.7981], ["O", 0.6933, 0.3128, 0.9632], ["O", 0.3264, 0.6781, 0.9562], ["O", 0.1689, 0.9028, 0.9659], ["La", 0.3716, 0.3164, 0.764], ["O", 0.6501, 0.3549, 0.9099], ["O", 0.9974, 0.5276, 0.6228], ["O", 0.4848, 0.4643, 0.6261], ["O", 0.9635, 0.8852, 0.6783], ["O", 0.0303, 0.5446, 0.9598], ["O", 0.6925, 0.368, 0.6799], ["O", 0.1856, 0.0676, 0.8452], ["O", 0.7808, 0.5164, 0.7416], ["O", 0.7163, 0.824, 0.7271], ["O", 0.5974, 0.0531, 0.907], ["Y", 0.0198, 0.9934, 0.8131], ["O", 0.363, 0.6661, 0.7271], ["Y", 0.6852, 0.4956, 0.6452], ["Y", 0.1169, 0.4592, 0.6452], ["O", 0.4266, 0.1008, 0.6632], ["O", 0.3761, 0.9614, 0.7213], ["O", 0.8319, 0.6632, 0.6203], ["O", 0.6626, 0.8197, 0.962], ["Y", 0.6559, 0.1754, 0.649], ["La", 0.2376, 0.6293, 0.8564], ["La", 0.2971, 0.2623, 0.6558], ["O", 0.5228, 0.8436, 0.6734], ["O", 0.2413, 0.5165, 0.813], ["O", 0.5188, 0.1812, 0.8645], ["O", 0.501, 0.5756, 0.7813], ["O", 0.0151, 0.8076, 0.7321], ["Y", 0.1019, 0.9186, 0.8806], ["O", 0.3813, 0.352, 0.8526], ["Y", 0.8354, 0.488, 0.9362], ["O", 0.6864, 0.8109, 0.9043], ["Y", 0.4884, 0.6494, 0.6537], ["Y", 0.1888, 0.4681, 0.7165], ["Y", 0.8277, 0.8081, 0.9368], ["O", 0.3474, 0.7756, 0.8991], ["O", 0.1268, 0.7575, 0.8555], ["O", 0.1812, 0.435, 0.882], ["O", 0.2505, 0.1054, 0.7874]]}, "structure_after_r2scan": {"lattice_angstrom": [[9.567, 5.524, 0.0], [-9.567, 5.524, 0.0], [0.0, 0.0, 48.043]], "sites_fractional": [["Ga", 0.9973, 0.5072, 0.5854], ["Ga", 0.1743, 0.8361, 0.5813], ["Ga", 0.9997, 0.9939, 0.5855], ["Ga", 0.1635, 0.3305, 0.5855], ["Ga", 0.3309, 0.666, 0.5865], ["Ga", 0.3341, 0.1634, 0.576], ["Ga", 0.4956, 0.495, 0.5866], ["Ga", 0.6611, 0.8262, 0.5848], ["Ga", 0.5067, 0.0003, 0.583], ["Ga", 0.6689, 0.3295, 0.583], ["Ga", 0.8289, 0.6633, 0.5826], ["Ga", 0.8333, 0.1638, 0.5879], ["N", 0.1685, 0.6658, 0.5703], ["N", 0.3412, 0.0021, 0.5683], ["N", 0.1651, 0.164, 0.5712], ["N", 0.3317, 0.4978, 0.5725], ["N", 0.4967, 0.828, 0.5707], ["N", 0.5006, 0.3332, 0.5708], ["N", 0.6598, 0.6594, 0.5707], ["N", 0.8329, 0.9968, 0.5724], ["N", 0.6729, 0.1663, 0.5702], ["N", 0.8311, 0.4984, 0.5698], ["N", 0.0008, 0.8305, 0.5703], ["N", 0.9979, 0.3342, 0.5729], ["Ga", 0.1672, 0.6654, 0.5301], ["Ga", 0.3348, 0.9988, 0.5282], ["Ga", 0.164, 0.1664, 0.5296], ["Ga", 0.3335, 0.5005, 0.5312], ["Ga", 0.4991, 0.8316, 0.5304], ["Ga", 0.5025, 0.3362, 0.5295], ["Ga", 0.6653, 0.6658, 0.5303], ["Ga", 0.8326, 0.0, 0.5313], ["Ga", 0.6685, 0.1666, 0.5301], ["Ga", 0.8341, 0.5002, 0.5298], ["Ga", 0.9996, 0.833, 0.53], ["Ga", 0.9984, 0.3333, 0.5315], ["N", 0.0, 0.5, 0.5166], ["N", 0.1667, 0.8333, 0.5166], ["N", 0.0, 0.0, 0.5166], ["N", 0.1667, 0.3333, 0.5166], ["N", 0.3333, 0.6667, 0.5166], ["N", 0.3333, 0.1667, 0.5166], ["N", 0.5, 0.5, 0.5166], ["N", 0.6667, 0.8333, 0.5166], ["N", 0.5, 0.0, 0.5166], ["N", 0.6667, 0.3333, 0.5166], ["N", 0.8333, 0.6667, 0.5166], ["N", 0.8333, 0.1667, 0.5166], ["Ga", 0.0, 0.5, 0.4759], ["Ga", 0.1667, 0.8333, 0.4759], ["Ga", 0.0, 0.0, 0.4759], ["Ga", 0.1667, 0.3333, 0.4759], ["Ga", 0.3333, 0.6667, 0.4759], ["Ga", 0.3333, 0.1667, 0.4759], ["Ga", 0.5, 0.5, 0.4759], ["Ga", 0.6667, 0.8333, 0.4759], ["Ga", 0.5, 0.0, 0.4759], ["Ga", 0.6667, 0.3333, 0.4759], ["Ga", 0.8333, 0.6667, 0.4759], ["Ga", 0.8333, 0.1667, 0.4759], ["N", 0.1667, 0.6667, 0.4626], ["N", 0.3333, 1.0, 0.4626], ["N", 0.1667, 0.1667, 0.4626], ["N", 0.3333, 0.5, 0.4626], ["N", 0.5, 0.8333, 0.4626], ["N", 0.5, 0.3333, 0.4626], ["N", 0.6667, 0.6667, 0.4626], ["N", 0.8333, 1.0, 0.4626], ["N", 0.6667, 0.1667, 0.4626], ["N", 0.8333, 0.5, 0.4626], ["N", 0.0, 0.8333, 0.4626], ["N", 1.0, 0.3333, 0.4626], ["Ga", 0.1667, 0.6667, 0.4218], ["Ga", 0.3333, 1.0, 0.4218], ["Ga", 0.1667, 0.1667, 0.4218], ["Ga", 0.3333, 0.5, 0.4218], ["Ga", 0.5, 0.8333, 0.4218], ["Ga", 0.5, 0.3333, 0.4218], ["Ga", 0.6667, 0.6667, 0.4218], ["Ga", 0.8333, 1.0, 0.4218], ["Ga", 0.6667, 0.1667, 0.4218], ["Ga", 0.8333, 0.5, 0.4218], ["Ga", 0.0, 0.8333, 0.4218], ["Ga", 1.0, 0.3333, 0.4218], ["N", 0.0, 0.5, 0.4085], ["N", 0.1667, 0.8333, 0.4085], ["N", 0.0, 0.0, 0.4085], ["N", 0.1667, 0.3333, 0.4085], ["N", 0.3333, 0.6667, 0.4085], ["N", 0.3333, 0.1667, 0.4085], ["N", 0.5, 0.5, 0.4085], ["N", 0.6667, 0.8333, 0.4085], ["N", 0.5, 0.0, 0.4085], ["N", 0.6667, 0.3333, 0.4085], ["N", 0.8333, 0.6667, 0.4085], ["N", 0.8333, 0.1667, 0.4085], ["Ga", 0.0, 0.5, 0.3678], ["Ga", 0.1667, 0.8333, 0.3678], ["Ga", 0.0, 0.0, 0.3678], ["Ga", 0.1667, 0.3333, 0.3678], ["Ga", 0.3333, 0.6667, 0.3678], ["Ga", 0.3333, 0.1667, 0.3678], ["Ga", 0.5, 0.5, 0.3678], ["Ga", 0.6667, 0.8333, 0.3678], ["Ga", 0.5, 0.0, 0.3678], ["Ga", 0.6667, 0.3333, 0.3678], ["Ga", 0.8333, 0.6667, 0.3678], ["Ga", 0.8333, 0.1667, 0.3678], ["N", 0.1667, 0.6667, 0.3544], ["N", 0.3333, 1.0, 0.3544], ["N", 0.1667, 0.1667, 0.3544], ["N", 0.3333, 0.5, 0.3544], ["N", 0.5, 0.8333, 0.3544], ["N", 0.5, 0.3333, 0.3544], ["N", 0.6667, 0.6667, 0.3544], ["N", 0.8333, 1.0, 0.3544], ["N", 0.6667, 0.1667, 0.3544], ["N", 0.8333, 0.5, 0.3544], ["N", 0.0, 0.8333, 0.3544], ["N", 1.0, 0.3333, 0.3544], ["H", 0.3333, 1.0, 0.3332], ["H", 0.1667, 0.1667, 0.3332], ["H", 0.3333, 0.5, 0.3332], ["H", 0.5, 0.8333, 0.3332], ["H", 0.6667, 0.6667, 0.3332], ["H", 0.6667, 0.1667, 0.3332], ["H", 0.8333, 0.5, 0.3332], ["H", 0.0, 0.8333, 0.3332], ["H", 1.0, 0.3333, 0.3332], ["Ga", 0.0057, 0.5129, 0.9981], ["Ga", 0.1666, 0.8457, 0.0009], ["Ga", 0.9951, 0.9962, 0.9994], ["Ga", 0.1668, 0.3281, 0.9974], ["Ga", 0.3323, 0.6744, 0.9946], ["Ga", 0.3397, 0.17, 0.9996], ["Ga", 0.5001, 0.5015, 0.0059], ["Ga", 0.6623, 0.8338, 0.9991], ["Ga", 0.4966, 0.9977, 0.9986], ["Ga", 0.6712, 0.3341, 0.0], ["Ga", 0.8288, 0.6643, 0.9996], ["Ga", 0.8332, 0.169, 0.0062], ["N", 0.1712, 0.6761, 0.0124], ["N", 0.3391, 0.0069, 0.0144], ["N", 0.1665, 0.1641, 0.0126], ["N", 0.3305, 0.5022, 0.0109], ["N", 0.4962, 0.8318, 0.0126], ["N", 0.5058, 0.3377, 0.0141], ["N", 0.6652, 0.6694, 0.014], ["N", 0.8307, 0.0004, 0.0137], ["N", 0.6642, 0.1639, 0.0139], ["N", 0.8361, 0.5018, 0.0134], ["N", 0.9921, 0.831, 0.014], ["N", 0.0032, 0.3391, 0.0115], ["Ga", 0.1682, 0.6687, 0.053], ["Ga", 0.3345, 0.0009, 0.0541], ["Ga", 0.1667, 0.1659, 0.0532], ["Ga", 0.3313, 0.5013, 0.0533], ["Ga", 0.4986, 0.8328, 0.053], ["Ga", 0.5006, 0.3324, 0.0546], ["Ga", 0.6682, 0.6684, 0.0545], ["Ga", 0.8331, 0.9984, 0.0544], ["Ga", 0.6642, 0.1654, 0.0545], ["Ga", 0.8343, 0.5008, 0.0536], ["Ga", 0.999, 0.8328, 0.054], ["Ga", 0.0022, 0.3362, 0.0537], ["N", 0.0, 0.5, 0.0674], ["N", 0.1667, 0.8333, 0.0674], ["N", 0.0, 0.0, 0.0674], ["N", 0.1667, 0.3333, 0.0674], ["N", 0.3333, 0.6667, 0.0674], ["N", 0.3333, 0.1667, 0.0674], ["N", 0.5, 0.5, 0.0674], ["N", 0.6667, 0.8333, 0.0674], ["N", 0.5, 0.0, 0.0674], ["N", 0.6667, 0.3333, 0.0674], ["N", 0.8333, 0.6667, 0.0674], ["N", 0.8333, 0.1667, 0.0674], ["Ga", 0.0, 0.5, 0.1081], ["Ga", 0.1667, 0.8333, 0.1081], ["Ga", 0.0, 0.0, 0.1081], ["Ga", 0.1667, 0.3333, 0.1081], ["Ga", 0.3333, 0.6667, 0.1081], ["Ga", 0.3333, 0.1667, 0.1081], ["Ga", 0.5, 0.5, 0.1081], ["Ga", 0.6667, 0.8333, 0.1081], ["Ga", 0.5, 0.0, 0.1081], ["Ga", 0.6667, 0.3333, 0.1081], ["Ga", 0.8333, 0.6667, 0.1081], ["Ga", 0.8333, 0.1667, 0.1081], ["N", 0.1667, 0.6667, 0.1214], ["N", 0.3333, 1.0, 0.1214], ["N", 0.1667, 0.1667, 0.1214], ["N", 0.3333, 0.5, 0.1214], ["N", 0.5, 0.8333, 0.1214], ["N", 0.5, 0.3333, 0.1214], ["N", 0.6667, 0.6667, 0.1214], ["N", 0.8333, 1.0, 0.1214], ["N", 0.6667, 0.1667, 0.1214], ["N", 0.8333, 0.5, 0.1214], ["N", 0.0, 0.8333, 0.1214], ["N", 1.0, 0.3333, 0.1214], ["Ga", 0.1667, 0.6667, 0.1622], ["Ga", 0.3333, 1.0, 0.1622], ["Ga", 0.1667, 0.1667, 0.1622], ["Ga", 0.3333, 0.5, 0.1622], ["Ga", 0.5, 0.8333, 0.1622], ["Ga", 0.5, 0.3333, 0.1622], ["Ga", 0.6667, 0.6667, 0.1622], ["Ga", 0.8333, 1.0, 0.1622], ["Ga", 0.6667, 0.1667, 0.1622], ["Ga", 0.8333, 0.5, 0.1622], ["Ga", 0.0, 0.8333, 0.1622], ["Ga", 1.0, 0.3333, 0.1622], ["N", 0.0, 0.5, 0.1755], ["N", 0.1667, 0.8333, 0.1755], ["N", 0.0, 0.0, 0.1755], ["N", 0.1667, 0.3333, 0.1755], ["N", 0.3333, 0.6667, 0.1755], ["N", 0.3333, 0.1667, 0.1755], ["N", 0.5, 0.5, 0.1755], ["N", 0.6667, 0.8333, 0.1755], ["N", 0.5, 0.0, 0.1755], ["N", 0.6667, 0.3333, 0.1755], ["N", 0.8333, 0.6667, 0.1755], ["N", 0.8333, 0.1667, 0.1755], ["Ga", 0.0, 0.5, 0.2162], ["Ga", 0.1667, 0.8333, 0.2162], ["Ga", 0.0, 0.0, 0.2162], ["Ga", 0.1667, 0.3333, 0.2162], ["Ga", 0.3333, 0.6667, 0.2162], ["Ga", 0.3333, 0.1667, 0.2162], ["Ga", 0.5, 0.5, 0.2162], ["Ga", 0.6667, 0.8333, 0.2162], ["Ga", 0.5, 0.0, 0.2162], ["Ga", 0.6667, 0.3333, 0.2162], ["Ga", 0.8333, 0.6667, 0.2162], ["Ga", 0.8333, 0.1667, 0.2162], ["N", 0.1667, 0.6667, 0.2296], ["N", 0.3333, 1.0, 0.2296], ["N", 0.1667, 0.1667, 0.2296], ["N", 0.3333, 0.5, 0.2296], ["N", 0.5, 0.8333, 0.2296], ["N", 0.5, 0.3333, 0.2296], ["N", 0.6667, 0.6667, 0.2296], ["N", 0.8333, 1.0, 0.2296], ["N", 0.6667, 0.1667, 0.2296], ["N", 0.8333, 0.5, 0.2296], ["N", 0.0, 0.8333, 0.2296], ["N", 1.0, 0.3333, 0.2296], ["H", 0.3333, 1.0, 0.2508], ["H", 0.1667, 0.1667, 0.2508], ["H", 0.3333, 0.5, 0.2508], ["H", 0.5, 0.8333, 0.2508], ["H", 0.6667, 0.6667, 0.2508], ["H", 0.6667, 0.1667, 0.2508], ["H", 0.8333, 0.5, 0.2508], ["H", 0.0, 0.8333, 0.2508], ["H", 1.0, 0.3333, 0.2508], ["O", 0.2897, 0.4668, 0.6742], ["O", 0.6986, 0.0649, 0.8532], ["La", 0.9025, 0.6634, 0.836], ["Y", 0.3601, 0.8787, 0.6491], ["O", 0.4839, 0.7684, 0.8451], ["Y", 0.5932, 0.4287, 0.872], ["O", 0.9154, 0.3804, 0.912], ["Y", 0.0293, 0.3814, 0.7915], ["O", 0.4648, 0.0399, 0.8163], ["O", 0.6624, 0.6337, 0.8484], ["O", 0.9978, 0.4836, 0.7406], ["Y", 0.0011, 0.6748, 0.7634], ["O", 0.7881, 0.4486, 0.8587], ["O", 0.8271, 0.1507, 0.6268], ["O", 0.0071, 0.9796, 0.6235], ["O", 0.0364, 0.2273, 0.8208], ["O", 0.6472, 0.7986, 0.6225], ["O", 0.6735, 0.1328, 0.7004], ["O", 0.1029, 0.1371, 0.8996], ["Y", 0.6674, 0.0444, 0.8055], ["O", 0.2043, 0.4156, 0.758], ["O", 0.7928, 0.6414, 0.9623], ["O", 0.2831, 0.0204, 0.914], ["O", 0.9414, 0.801, 0.7933], ["O", 0.9679, 0.9947, 0.9618], ["La", 0.8203, 0.9475, 0.65], ["O", 0.1611, 0.3065, 0.9596], ["Y", 0.806, 0.7234, 0.7094], ["Y", 0.7549, 0.261, 0.8815], ["Y", 0.4618, 0.5644, 0.8271], ["O", 0.5309, 0.8995, 0.7687], ["O", 0.9254, 0.889, 0.8525], ["O", 0.1619, 0.7791, 0.673], ["La", 0.3614, 0.9938, 0.7706], ["O", 0.0047, 0.3902, 0.6847], ["O", 0.7813, 0.9307, 0.8079], ["O", 0.2123, 0.8773, 0.6178], ["Y", 0.0234, 0.782, 0.6404], ["Y", 0.8362, 0.3499, 0.7101], ["O", 0.3729, 0.213, 0.9627], ["O", 0.1562, 0.3181, 0.6238], ["Y", 0.494, 0.1886, 0.705], ["Y", 0.479, 0.9819, 0.8671], ["O", 0.7898, 0.2385, 0.7833], ["Y", 0.1662, 0.9348, 0.7014], ["La", 0.1346, 0.4516, 0.9295], ["O", 0.3194, 0.6604, 0.6257], ["O", 0.9915, 0.7768, 0.9149], ["Y", 0.5085, 0.1689, 0.9348], ["Y", 0.7157, 0.8588, 0.8591], ["Y", 0.1971, 0.8086, 0.9326], ["Y", 0.1709, 0.1137, 0.9415], ["Y", 0.3945, 0.1925, 0.8279], ["Y", 0.5295, 0.8579, 0.9303], ["Y", 0.3489, 0.6724, 0.7729], ["Y", 0.7077, 0.3856, 0.7794], ["Y", 0.5454, 0.8955, 0.7183], ["O", 0.5354, 0.381, 0.8032], ["Y", 0.1574, 0.2689, 0.8618], ["O", 0.2167, 0.7651, 0.7763], ["La", 0.7275, 0.7702, 0.7728], ["O", 0.2824, 0.1816, 0.6994], ["O", 0.4898, 0.9918, 0.9606], ["O", 0.6614, 0.6465, 0.6737], ["O", 0.6653, 0.3256, 0.6208], ["O", 0.5299, 0.2587, 0.7492], ["O", 0.5271, 0.0058, 0.62], ["O", 0.9251, 0.5196, 0.7989], ["O", 0.6901, 0.3161, 0.9633], ["O", 0.3236, 0.6834, 0.956], ["O", 0.1703, 0.9118, 0.9663], ["La", 0.3782, 0.3461, 0.7646], ["O", 0.6422, 0.3702, 0.9107], ["O", 0.0044, 0.548, 0.6227], ["O", 0.4806, 0.4638, 0.6261], ["O", 0.9601, 0.8725, 0.6768], ["O", 0.0247, 0.5469, 0.9603], ["O", 0.6949, 0.3799, 0.6824], ["O", 0.1879, 0.0932, 0.8451], ["O", 0.7647, 0.5761, 0.7499], ["O", 0.7159, 0.8379, 0.7266], ["O", 0.595, 0.0669, 0.9062], ["Y", 0.0216, 0.0172, 0.8131], ["O", 0.3616, 0.6821, 0.7271], ["Y", 0.6779, 0.495, 0.6461], ["Y", 0.117, 0.4686, 0.6455], ["O", 0.4298, 0.1049, 0.6621], ["O", 0.3749, 0.9755, 0.721], ["O", 0.8213, 0.6626, 0.6207], ["O", 0.6578, 0.8253, 0.9617], ["Y", 0.6557, 0.1709, 0.6489], ["La", 0.2362, 0.6514, 0.8568], ["La", 0.2857, 0.2652, 0.6554], ["O", 0.5227, 0.849, 0.6728], ["O", 0.2436, 0.5396, 0.8137], ["O", 0.5212, 0.202, 0.8645], ["O", 0.4989, 0.5979, 0.7824], ["O", 0.0151, 0.8208, 0.7311], ["Y", 0.1064, 0.9453, 0.8805], ["O", 0.3845, 0.3754, 0.8525], ["Y", 0.8284, 0.4908, 0.937], ["O", 0.6871, 0.8294, 0.904], ["Y", 0.4841, 0.6523, 0.6541], ["Y", 0.1832, 0.4893, 0.7168], ["Y", 0.8247, 0.8181, 0.9363], ["O", 0.3461, 0.7941, 0.899], ["O", 0.1291, 0.7833, 0.8559], ["O", 0.1842, 0.4573, 0.8822], ["O", 0.2565, 0.1344, 0.7872]]}, "definitions": "The barrier for holes is the channel's valence edge less the insulator's, and that for electrons is the insulator's conduction edge less the channel's. By our own rule, the glass's valence edge passes over one filled level for every 20 anions, which in oxides usually puts it 0.2 to 0.7 eV under the highest, and with nitrogen can put it further. Its conduction edge passes over up to as many empty levels that are spread over fewer than ten atoms.", "run_times": ["r²SCAN and HSE06 on the channel's crystal (4 atoms): 11 s on 16 vCPUs (Intel Xeon).", "melt, quench and vibrations of the glass with PET-MAD, 6 runs (100 atoms): 1,432 to 2,539 s each on 4 vCPUs (AMD EPYC).", "r²SCAN relaxation of the glass in the DFT code, 6 runs (100 atoms): 116 to 353 s each on 16 vCPUs (AMD EPYC, Intel Xeon).", "levels of the glass in the DFT code, once with HSE06 and twice with dielectric-dependent PBE0, 6 runs (100 atoms): 245 to 661 s each on 16 vCPUs (AMD EPYC, Intel Xeon).", "melt and quench of the insulator on the channel with PET-MAD, 10 runs (277 atoms): 1,016 to 1,407 s each on 16 vCPUs (AMD EPYC, Intel Xeon).", "r²SCAN relaxation of the stack in the DFT code, 10 runs (367 atoms): 399 to 888 s each on 16 vCPUs (AMD EPYC, Intel Xeon)."]}